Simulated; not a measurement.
{"formula": "CaSiN2", "space_group": "Pbca", "property": "an insulator's band gap by Slater's half-occupation idea, a semilocal stand-in for GW", "method": {"name": "the DFT-1/2 method, starting from the crystal as relaxed in r²SCAN", "program": "VASP 6.6.1; Quantum ESPRESSO 7.5 for the free atoms' tabulated potentials", "run_in": "PBEsol-1/2", "in_general": "Ferreira, Marques and Teles's method (2008) adds to PBEsol the change in an atom's potential on losing half an electron, cut off to give the widest gap. It is self-consistent, without spin–orbit coupling. Against Tran and Blaha's measured gaps (2017), ours average 0.3 eV too wide for 32 semiconductors (at worst 1.0), and too narrow for five wide-gap oxides (0.5), seven wide-gap halides (1.0), and copper(I) oxide and halides (0.9). Quantum ESPRESSO's atomic code gives that change in the potential, and VASP the levels. Our own scripts trim the change, add it to the PAW data, choose the shells and radii, and find the band edges.", "caveats": ["Its base functional and its rule for d shells were kept here partly because the alternatives overshot measured gaps further, and this crystal may have been among those compared."]}, "values": {"band_gap_in_PBEsol-1/2_in_eV": 5.65, "excess_of_the_least_direct_gap_over_the_band_gap_in_PBEsol-1/2_in_eV": 0}, "structure": {"cell": {"a": 5.121, "b": 10.196, "c": 14.788}, "sites": [["Ca", "8c", 0.1521, 0.2257, 0.1875], ["Ca", "8c", 0.241, 0.509, 0.5651], ["Si", "8c", 0.1837, 0.23, 0.4373], ["Si", "8c", 0.2272, 0.5163, 0.812], ["N", "8c", 0.0949, 0.5232, 0.2156], ["N", "8c", 0.1486, 0.7231, 0.0354], ["N", "8c", 0.1953, 0.5732, 0.4091], ["N", "8c", 0.2234, 0.1799, 0.8382]], "relaxed_in": "r²SCAN", "starting_structure": "a measured one from the Crystallography Open Database"}, "notes_on_the_results": {"notes": ["Band gap in PBEsol-1/2, by VASP, on the structure that r²SCAN gave: 5.65 eV, direct, at Γ.", "In plain PBEsol, the valence top's projection on the atoms' orbitals is 90% N p. Half an electron was taken from N 2p.", "The radius was scanned on a coarser k-mesh, where plain PBEsol gives a gap of 3.42 eV. With N 2p's potential cut off at 1.55, 1.82 and 2.13 Å, the gap is 5.53, 5.62 and 5.15 eV, so 1.72 Å was taken, at the peak of a curve through those.", "With the correction, the projection is 92% N p at the valence top, and 53% Ca d and 23% Ca s at the conduction bottom.", "Band gap in r²SCAN itself, by our DFT code in the ground state: 4.01 eV, direct, at Γ."]}, "run_times": {"this_calculation": ["VASP, PBEsol-1/2 ground state and band-edge search, with the coarser runs that choose the correction (64 atoms, 16 k-points): 33 min on 16 vCPUs (Intel Xeon)."]}}